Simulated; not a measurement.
{"formula": "Li2ZrF6", "space_group": "P-31m", "property": "relaxed structure and ground state", "method": {"name": "rVV10", "program": "VASP 6.6.1", "in_general": "The crystal is relaxed with density functional theory in VASP, a plane-wave PAW code, using rVV10, a nonlocal van der Waals functional, with spin. DFT starts from a learned potential's guess (PET-MAD or PET-OMat) where that lies near the starting structure, and from the starting structure too where the guess goes far. A few collinear magnetic orders are tried wherever a moment survives, and the relaxation keeps the starting symmetry unless such an order lowers it. All this is at 0 K, for perfectly ordered crystals, without zero-point energy, spin–orbit coupling or a Hubbard U. VASP gives the energies, forces and stresses, and our own optimiser moves the atoms and the cell, with the stress corrected for the finite cutoff."}, "values": {"volume_Å3_per_atom": 11.19, "density_g_per_cm3": 3.61, "formation_energy_eV_per_atom": -3.584, "band_gap_eV": 6.63, "least_direct_gap_eV": 6.71, "magnetic_order": "none"}, "structure": {"cell": {"a": 4.987, "c": 4.674}, "sites": [["Li", "2c", "1/3", "2/3", 0], ["Zr", "1b", 0, 0, 0.5], ["F", "6k", 0.3317, 0, 0.2428]], "relaxed_in": "rVV10", "starting_structure": "a measured one from the Crystallography Open Database", "before_relaxation": {"space_group": "P-31m", "cell": {"a": 4.973, "c": 4.658}, "sites": [["Li", "2c", "1/3", "2/3", 0], ["Zr", "1b", 0, 0, 0.5], ["F", "6k", 0.3276, 0, 0.245]]}}, "measured": ["Measured at an unlisted temperature: a = 4.973 Å and c = 4.658 Å (Brunton, Acta Crystallographica B 29, 2294, 1973; COD 2106851). The relaxed volume is 0.9% larger. In the measured cell, the relaxed fractional coordinates put every atom within 0.03 Å of its measured place."], "notes_on_the_results": {"notes": ["Relaxed Li₂ZrF₆: space group P-31m, 9 atoms in the primitive cell, 11.19 Å³ per atom, 3.61 g/cm³", "Neighbours: Li has 6 F at 2.02 Å [LiF₆ octahedron]. Zr has 6 F at 2.04 Å [ZrF₆ octahedron]. F has 2 Li at 2.02 Å and 1 Zr at 2.04 Å. The shortest Li–Li distance is 2.88 Å and Li–Zr 3.71 Å.", "Formation energy: −3.584 eV per atom, from bcc Li (space group Im-3m), hcp Zr (space group P6_3/mmc) and F₂ molecules.", "Magnetism: no moments survive from a start with parallel spins.", "Band gap (rVV10): 6.63 eV, indirect, from Γ to M. The least direct gap is 6.71 eV, at a point near k = (0.44, 0, 0). Here k is in the reciprocal axes of the conventional cell."]}, "run_times": {"this_calculation": ["VASP, rVV10 single point, 2 runs (9 atoms): 29 s (4×4×4 k-mesh, spin-polarised, light settings) and 70 s (252 k-points) on 16 vCPUs.", "The learned potential PET-OMat, finite-difference Hessian to precondition DFT's relaxation (9 atoms): 8 s on 4 vCPUs (AMD EPYC).", "VASP, rVV10 relaxation (9 atoms, 4×4×4 k-mesh, 3 steps): 40 s on 16 vCPUs (AMD EPYC).", "VASP, rVV10 single point with band energies (9 atoms, 96 k-points, bands at 161 k-points): 87 s on 16 vCPUs (AMD EPYC).", "Together these used 61 vCPU-minutes."]}}